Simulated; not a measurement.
{"formula": "I", "space_group": "Cmce", "property": "relaxed structure and ground state", "method": {"name": "LDA", "program": "dft", "in_general": "The crystal is relaxed with density functional theory in a plane-wave PAW code, using LDA, the local density approximation, with spin. DFT starts from a learned potential's guess (PET-MAD or PET-OMat) where that lies near the starting structure, and from the starting structure too where the guess goes far. A few collinear magnetic orders are tried wherever a moment survives, and the relaxation keeps the starting symmetry unless such an order lowers it. All this is at 0 K, for perfectly ordered crystals, without zero-point energy, spin–orbit coupling, a Hubbard U or long-range dispersion forces.", "caveats": ["Spin–orbit coupling, which is left out, may narrow this gap. In our tests on 207 iodides, pooled over methods from PBE and r²SCAN to hybrids and G₀W₀, it took 0.2 eV off the gap in the median, and up to 0.5."]}, "structure": {"cell": {"a": 7.146, "b": 4.333, "c": 9.524}, "sites": [["I", "8f", 0, 0.1783, 0.123]], "relaxed_in": "LDA", "starting_structure": "a measured one from the Crystallography Open Database", "before_relaxation": {"space_group": "Cmce", "cell": {"a": 7.255, "b": 4.795, "c": 9.78}, "sites": [["I", "8f", 0, 0.15, 0.117]]}}, "values": {"volume_Å3_per_atom": 36.87, "density_g_per_cm3": 5.72, "formation_energy_eV_per_atom": 0.0, "band_gap_eV": 0.69, "least_direct_gap_eV": 1.07, "magnetic_order": "none"}, "measured": ["Measured at an unlisted temperature: a = 7.255 Å, b = 4.795 Å and c = 9.780 Å (Harris et al., Journal of the American Chemical Society, 1928; COD 1010091). Cells that old were often given in kX units, and so may be 0.2% too short. The relaxed volume is 13.3% smaller. In the measured cell, the relaxed fractional coordinates put every atom within 0.15 Å of its measured place."], "notes_on_the_results": {"notes": ["Relaxed I: space group Cmce, 4 atoms in the primitive cell, 36.87 Å³ per atom, 5.72 g/cm³", "Neighbours: I has 3 I (1 at 2.81 and 2 at 3.25 Å).", "The strongest bonds, judged by their lengths, form layers, and the shortest contact between those is I–I at 4.18 Å.", "Formation energy: 0.000 eV per atom, from solid I₂ (space group Cmce).", "Magnetism: no moments survive from a start with parallel spins.", "Band gap (LDA): 0.69 eV, indirect, from the zone-boundary point k = (0.5, 0.5, 0.5) to a point near k = (1, 0.13, 0). The least direct gap is 1.07 eV, at the zone-boundary point k = (0.5, 0.5, 0.5). Spin–orbit coupling, which is left out, may narrow this gap. In our tests on 207 iodides, pooled over methods from PBE and r²SCAN to hybrids and G₀W₀, it took 0.2 eV off the gap in the median, and up to 0.5. Here k is in the reciprocal axes of the conventional cell."]}, "run_times": {"this_calculation": ["LDA single point (4 atoms, 60 k-points, spin-polarised): 4 s on 4 vCPUs (Intel Xeon).", "LDA relaxation, 3 runs (4 atoms): from 16 s (147 k-points, 6 steps) to 44 s (288 k-points, 8 steps) on 4 vCPUs (Intel Xeon), summing to 77 s.", "LDA single point with band energies, 6 runs (4 atoms, 180 k-points): from 5 s (bands at 59 k-points) to 9 s (bands at 161 k-points) on 4 vCPUs, summing to 38 s.", "Together these used 7.9 vCPU-minutes."]}}